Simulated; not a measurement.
{"series": "Binding of F⁻, to give Fe(III) with n × fluoride, at a net charge of +3 − n", "what_changes": "the number of ligands, n", "about": "These values are gathered from the members' own records, and the series may have further members that aren't given here. A pair of members is compared in the methods that have both. The methods disagree on it if two put it in opposite orders, each by more than any stated margin, and it's otherwise too close to tell if one is within that margin. Signs are counted likewise. A percentage is null where the mean size is within the margin. Agreement between methods doesn't show that they're right.", "quantities": [{"quantity": "log₁₀ K of binding, with 12 outer waters", "methods_and_checks": ["Single points in def2-TZVPD and SMD water, with any CCSD(T) in a local approximation (DLPNO) and near its basis limit, on B3LYP-D4's structures and vibrations of the lowest forms that a learned potential proposed, at 25 °C. Any CCSD(T) has ωB97M-V's outer waters. All methods share their arrangements, which scatter by about 6 kJ/mol a solute, so small differences between members may be chance. Against 553 binding constants that were measured, or follow from measured constants, ωB97M-V's values with 12 outer waters were 2.5 powers of ten off on average (50% of their mean size), with a mean error of +1.8. The other methods' average misses were: PBE0-D3(BJ) 3.3, r²SCAN-D4 2.9, CCSD(T) 2.5 (on 131). Between like-charged cases that differ only in the ion or the ligand, the 2741 changes were off by 67% of their measured mean size, and 92% of the 1754 of a power of ten or more had the right sign. Within one oxidation state, the 2708 changes were off by 67% of their measured mean size, and 92% of the 1736 of a power of ten or more had the right sign. The check of ωB97M-V, whose marks were 2 powers of ten, 50% and 85%, was missed."], "members": [{"member": "n = 1", "note": "[Fe(H₂O)₆]³⁺ + F⁻ ⇌ [FeF(H₂O)₅]²⁺ + H₂O.", "ωB97M-V": 3.0, "PBE0-D3(BJ)": 3.1, "r²SCAN-D4": 3.2}, {"member": "n = 2", "note": "[FeF(H₂O)₅]²⁺ + F⁻ ⇌ [FeF₂(H₂O)₄]⁺ + H₂O.", "ωB97M-V": 6.7, "PBE0-D3(BJ)": 5.9, "r²SCAN-D4": 5.6}, {"member": "n = 3", "note": "[FeF₂(H₂O)₄]⁺ + F⁻ ⇌ [FeF₃(H₂O)₃] + H₂O.", "ωB97M-V": 2.5, "PBE0-D3(BJ)": 2.4, "r²SCAN-D4": 2.4}, {"member": "n = 4", "note": "[FeF₃(H₂O)₃] + F⁻ ⇌ [FeF₄(H₂O)₂]⁻ + H₂O.", "ωB97M-V": 2.2, "PBE0-D3(BJ)": 1.5, "r²SCAN-D4": 1.8}, {"member": "n = 5", "note": "[FeF₄(H₂O)₂]⁻ + F⁻ ⇌ [FeF₅(H₂O)]²⁻ + H₂O.", "ωB97M-V": -0.2, "PBE0-D3(BJ)": -1.4, "r²SCAN-D4": -0.9}, {"member": "n = 6", "note": "[FeF₅(H₂O)]²⁻ + F⁻ ⇌ [FeF₆]³⁻ + H₂O.", "ωB97M-V": -1.7, "PBE0-D3(BJ)": -2.6, "r²SCAN-D4": -2.5}], "agreement": {"margin": 0.5, "all methods": {"on_each_member's_sign": {"agree": 5, "disagree": 0, "too_close_to_tell": 1}, "on_each_pair's_order": {"agree": 13, "disagree": 0, "too_close_to_tell": 2}}, "PBE0-D3(BJ) against ωB97M-V": {"on_each_member's_sign": {"agree": 5, "disagree": 0, "too_close_to_tell": 1}, "on_each_pair's_order": {"agree": 13, "disagree": 0, "too_close_to_tell": 2}, "mean_difference": -0.6, "mean_absolute_difference_as_percent_of_the_mean_size": 23.3, "mean_absolute_difference_in_changes_between_members_as_percent_of_their_mean_size": 17.3}, "r²SCAN-D4 against ωB97M-V": {"on_each_member's_sign": {"agree": 5, "disagree": 0, "too_close_to_tell": 1}, "on_each_pair's_order": {"agree": 13, "disagree": 0, "too_close_to_tell": 2}, "mean_difference": -0.483, "mean_absolute_difference_as_percent_of_the_mean_size": 20.2, "mean_absolute_difference_in_changes_between_members_as_percent_of_their_mean_size": 17.1}}}, {"quantity": "log₁₀ K of binding, with no outer waters", "methods_and_checks": ["Single points in def2-TZVPD and SMD water, with any CCSD(T) in a local approximation (DLPNO) and near its basis limit, on B3LYP-D4's structures and vibrations of the lowest forms that a learned potential proposed, at 25 °C. Each species' form was chosen by ωB97M-V, allowing for outer waters, and so needn't be its lowest without them, or in another method. Against 553 binding constants that were measured, or follow from measured constants, ωB97M-V's values with no outer waters were 9.3 powers of ten off on average (185% of their mean size), with a mean error of +9.3. The other methods' average misses were: PBE0-D3(BJ) 10.0, r²SCAN-D4 10.1, LC-ωPBE-D3(BJ) 10.4, CCSD(T) 9.1 (on 188). Between like-charged cases that differ only in the ion or the ligand, the 2741 changes were off by 121% of their measured mean size, and 93% of the 1754 of a power of ten or more had the right sign. Within one oxidation state, the 2708 changes were off by 120% of their measured mean size, and 93% of the 1736 of a power of ten or more had the right sign. The check of ωB97M-V, whose marks were 2 powers of ten, 50% and 85%, was missed."], "members": [{"member": "n = 1", "note": "[Fe(H₂O)₆]³⁺ + F⁻ ⇌ [FeF(H₂O)₅]²⁺ + H₂O.", "ωB97M-V": 25.4, "PBE0-D3(BJ)": 25.4, "r²SCAN-D4": 27.1, "LC-ωPBE-D3(BJ)": 24.8}, {"member": "n = 2", "note": "[FeF(H₂O)₅]²⁺ + F⁻ ⇌ [FeF₂(H₂O)₄]⁺ + H₂O.", "ωB97M-V": 22.6, "PBE0-D3(BJ)": 22.7, "r²SCAN-D4": 24.2, "LC-ωPBE-D3(BJ)": 22.0}, {"member": "n = 3", "note": "[FeF₂(H₂O)₄]⁺ + F⁻ ⇌ [FeF₃(H₂O)₃] + H₂O.", "ωB97M-V": 18.1, "PBE0-D3(BJ)": 18.1, "r²SCAN-D4": 19.3, "LC-ωPBE-D3(BJ)": 17.4}, {"member": "n = 4", "note": "[FeF₃(H₂O)₃] + F⁻ ⇌ [FeF₄(H₂O)₂]⁻ + H₂O.", "ωB97M-V": 15.8, "PBE0-D3(BJ)": 15.6, "r²SCAN-D4": 16.5, "LC-ωPBE-D3(BJ)": 15.0}, {"member": "n = 5", "note": "[FeF₄(H₂O)₂]⁻ + F⁻ ⇌ [FeF₅(H₂O)]²⁻ + H₂O.", "ωB97M-V": 9.7, "PBE0-D3(BJ)": 9.3, "r²SCAN-D4": 10.0, "LC-ωPBE-D3(BJ)": 8.8}, {"member": "n = 6", "note": "[FeF₅(H₂O)]²⁻ + F⁻ ⇌ [FeF₆]³⁻ + H₂O.", "ωB97M-V": 5.4, "PBE0-D3(BJ)": 4.9, "r²SCAN-D4": 5.4, "LC-ωPBE-D3(BJ)": 4.6}], "agreement": {"margin": 0.5, "all methods": {"on_each_member's_sign": {"agree": 6, "disagree": 0}, "on_each_pair's_order": {"agree": 15, "disagree": 0}}, "PBE0-D3(BJ) against ωB97M-V": {"on_each_member's_sign": {"agree": 6, "disagree": 0}, "on_each_pair's_order": {"agree": 15, "disagree": 0}, "mean_difference": -0.167, "mean_absolute_difference_as_percent_of_the_mean_size": 1.2, "mean_absolute_difference_in_changes_between_members_as_percent_of_their_mean_size": 3.1}, "r²SCAN-D4 against ωB97M-V": {"on_each_member's_sign": {"agree": 6, "disagree": 0}, "on_each_pair's_order": {"agree": 15, "disagree": 0}, "mean_difference": 0.917, "mean_absolute_difference_as_percent_of_the_mean_size": 5.7, "mean_absolute_difference_in_changes_between_members_as_percent_of_their_mean_size": 9.1}, "LC-ωPBE-D3(BJ) against ωB97M-V": {"on_each_member's_sign": {"agree": 6, "disagree": 0}, "on_each_pair's_order": {"agree": 15, "disagree": 0}, "mean_difference": -0.733, "mean_absolute_difference_as_percent_of_the_mean_size": 4.5, "mean_absolute_difference_in_changes_between_members_as_percent_of_their_mean_size": 1.6}}}, {"quantity": "the product's shortest bond from the centre to that ligand, in Å", "methods_and_checks": ["B3LYP-D4 in C-PCM water, with no outer waters. Each species' form was chosen by ωB97M-V, allowing for outer waters, and so needn't be its lowest without them, or in another method."], "members": [{"member": "n = 1", "note": "In [FeF(H₂O)₅]²⁺.", "B3LYP-D4": 1.821}, {"member": "n = 2", "note": "In [FeF₂(H₂O)₄]⁺.", "B3LYP-D4": 1.844}, {"member": "n = 3", "note": "In [FeF₃(H₂O)₃].", "B3LYP-D4": 1.87}, {"member": "n = 4", "note": "In [FeF₄(H₂O)₂]⁻.", "B3LYP-D4": 1.892}, {"member": "n = 5", "note": "In [FeF₅(H₂O)]²⁻.", "B3LYP-D4": 1.916}, {"member": "n = 6", "note": "In [FeF₆]³⁻.", "B3LYP-D4": 1.98}]}]}